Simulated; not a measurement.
{"formula": "Sc2MnAl3", "space_group": "R-3m", "property": "plasma frequency and Fermi velocity", "method": {"name": "r²SCAN", "program": "The DFT code and BoltzTraP2 26.3.1", "known_error": "In our tests on 28 metals, its plasma frequencies missed the measured ones by 13% in the median and were mostly too high, most of all in the magnets Fe and FeSn, at 1.7 and 2.6 times the measured."}, "notes": ["BoltzTraP2 interpolated the bands from 8585 irreducible k-points. The sums over the Fermi surface are at 300 K, without spin–orbit coupling, averaged over magnetic domains. The plasma frequency is Drude's, unscreened. All electrons are taken to have one mean free path λ, which isn't calculated. Correlations that make electrons heavier are left out.", "These are the figures of the magnetic order that is given, and can change much with that order.", "The remaining notes are on the crystal's structure and ground state.", "r²SCAN can give a metal moments that are too large, or that the real one lacks, and can choose the wrong order."], "caution": "The crystal's structure or ground state is in some doubt; see the notes after the results.", "values": {"plasma_frequency_eV": 2.59, "rms_fermi_velocity_1e5_m_per_s": 2.83, "resistivity_times_mean_free_path_1e-16_ohm_m2": 22.7, "lowest_plasma_frequency_eV": 2.36, "highest_plasma_frequency_eV": 3.0, "resistivity_times_mean_free_path_along_best_axis_1e-16_ohm_m2": 18.3, "resistivity_times_mean_free_path_along_worst_axis_1e-16_ohm_m2": 25.9}, "structure": {"cell": {"a": 5.365, "c": 12.798}, "sites": [["Sc", "6c", 0, 0, 0.3733], ["Mn", "3a", 0, 0, 0], ["Al", "9d", 0.5, 0, 0.5]], "relaxed_in": "r²SCAN", "starting_structure": "a calculated one, made by putting other elements into a structure from the Materials Project or the Crystallography Open Database and relaxing it with the learned potential PET-OMat"}, "ground_state": {"method": "r²SCAN", "program": "dft", "energy_above_hull_meV_per_atom": 0, "magnetic_order": "antiferromagnetic", "kind_of_order_is_decided_in_this_method": false}, "notes_on_the_results": {"notes": ["The plasma frequency is 2.36 eV in the ab plane and 3.00 along c, with a root mean square of 2.59. On their own k-mesh, these sums have 0.57 states per eV and atom at the Fermi level.", "The resistivity times λ is 25.9 × 10⁻¹⁶ Ω m² in the ab plane and 18.3 along c, with a harmonic mean of 22.7.", "The remaining notes are on the crystal's structure and ground state.", "The magnetic order is undecided, since the lowest states are too close to rank with confidence.", "In its magnetic order, a distortion strains the crystal by up to 0.2% and shifts atoms by up to 0.02 Å, which is averaged out in the structure that is given."]}, "run_times": {"this_property": ["r²SCAN single point with band energies, 37 runs (24 atoms, 256 k-points, spin-polarised): from 58 s (bands at 61 k-points) to 4.0 min (bands at 452 k-points) on 16 vCPUs, summing to 92 min.", "BoltzTraP2, band interpolation and Boltzmann transport, 5 runs (24 atoms): from 4 s (26 bands, 61 irreducible k-points) to 47 s (30 bands, 2,891 irreducible k-points) on 4 vCPUs (Intel Xeon), summing to 73 s.", "BoltzTraP2, band interpolation and Boltzmann transport (24 atoms, 30 bands, 8,585 irreducible k-points): 4.4 min on 32 vCPUs (Intel Xeon).", "Together these used 27 vCPU-hours."]}}